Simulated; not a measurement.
{"formula": "LaSe2", "space_group": "P4/nmm", "property": "Seebeck coefficient against doping and temperature", "of": {"carriers": "electrons"}, "method": {"name": "Boltzmann equation at a constant relaxation time, on HSE06's bands with spin–orbit coupling, as our own script fitted them to its levels and r²SCAN's", "program": "The DFT code and BoltzTraP2 26.3.1", "known_error": "In our tests on five undoped semimetals at 300 K, it had the wrong sign in two, and missed the measured coefficients by 8 to 79 μV/K, while it gave another, Fe₂VAl, a false gap of about 1 eV. In later tests with the DFT code on ScAs and WSi₂, whose bands overlap by over 1 eV, it had the right signs, and missed their small coefficients by up to 7 μV/K. Our only test on a doped crystal whose bands overlap by over 0.1 eV in r²SCAN was Cu₃SbSe₄, which is really a semiconductor, and there it missed measured coefficients by up to 370 μV/K."}, "notes": ["Each mass is that of one parabolic band with as many electrons and the same conductivity or Seebeck coefficient. Those are of the electrons alone, and count the undoped crystal's own among them. The Seebeck mass is null where no such band was found.", "While one sign of carrier conducts, the coefficient depends on how the relaxation time changes with energy, and not on its length. The second set of values has scattering in proportion to the density of states, which in doped crystals missed measurements by more, nearly always falling short, and sometimes had the wrong sign. Among undoped semimetals it had the measured sign in CoSi, NbP, NbAs, TaAs and ScAs, but on r²SCAN's bands not in Fe₂VAl.", "Doping only moves the Fermi level in the static crystal's bands, which is crude at 10²¹ per cm³. Phonon drag and polarons are left out, and whether the crystal can be so doped or so heated isn't calculated.", "The remaining notes are on the crystal's structure and ground state.", "A real form can lie above another if it is made at high pressure or temperature. DFT can also misrank two forms, as r²SCAN puts rutile above anatase, and hcp Co above bcc."], "caution": "Some of these results are doubtful; see the notes after them.", "values": {"seebeck_coefficient_microvolt_per_K": null}, "structure": {"origin_choice": 2, "cell": {"a": 4.213, "c": 8.636}, "sites": [["La", "2c", 0.25, 0.25, 0.2754], ["Se", "2a", 0.75, 0.25, 0], ["Se", "2c", 0.25, 0.25, 0.6345]], "relaxed_in": "r²SCAN+rVV10", "starting_structure": "a calculated one from the Materials Project"}, "ground_state": {"method": "r²SCAN+rVV10", "program": "dft", "energy_above_hull_meV_per_atom": 35, "magnetic_order": "none"}, "notes_on_the_results": {"notes": ["The fit to HSE06's levels misses by more than our check allows. The interpolation misses further points by about 15 meV, which is more than our check allows. So the figures are only a guide, and aren't counted as this crystal's values.", "The bands are r²SCAN's, corrected by a fit to HSE06's own levels at 79 k-points. Near the edges the fit misses a point that is left out of it by about 33 meV, on average.", "The bands have an overlap of 4.64 eV, against an overlap of 3.83 eV in r²SCAN with spin–orbit coupling. A narrow gap or an overlap can change much with the method, and these results with it. HSE06 was made self-consistent on a thin k-mesh, which can widen a narrow gap by about 0.05 eV. HSE06 places f bands only roughly, so these results would be unreliable if the narrow f bands of La lay near a band edge, which this calculation doesn't tell.", "Within 0.3 eV of their bottom, the conduction bands have minima at X (2 valleys). Valleys with a barrier of under 15 meV between them count as one.", "BoltzTraP2 interpolated the bands from 732 k-points that symmetry leaves distinct, and misses further points in and around the overlap by about 15 meV.", "If the real crystal has a gap, even HSE06 may leave it too narrow or closed, since the structure was relaxed without one, which can move the bonds that set it.", "The undoped crystal's own electrons and holes change the coefficient by 10 μV/K or more up to 10²⁰ per cm³ at 300 K, up to 10²¹ at 600 K and up to 10²¹ at 900 K, and the second set's often at heavier doping and lower temperature too. Those values, of which some even have their sign reversed, hang on the overlap, and on giving electrons and holes the same relaxation time.", "The undoped values hang on the overlap, and the coefficient above all on the assumption that electrons and holes have the same relaxation time. At 300 K the two sets disagree even in its sign, so the bands alone don't settle it.", "The values without an axis are for grains of all orientations side by side. It can conduct under 5% as well along c as it does at best, so the coefficient there is of little use, and a few carriers of the other sign can set it.", "The highest power factor is sought among the dopings of 10¹⁷ to 10²¹ per cm³ that give the coefficient the carriers' own sign, and leave the Fermi level within 0.5 eV of the overlap. At 600 and 900 K there is no such doping. At 300 K its coefficient is under 100 μV/K in size, so the carriers' own conduction of heat would leave a poor thermoelectric.", "The remaining notes are on the crystal's structure and ground state.", "The crystal lies 35 meV per atom above another structure of this formula, one from the Materials Project in space group P2_1/c."]}, "run_times": {"this_property": ["r²SCAN single point, 2 runs (6 atoms): 4 s (64 k-points) and 10 s (576 k-points) on 4 vCPUs (AMD EPYC).", "r²SCAN single point with band energies (6 atoms, 294 k-points, bands at 148 k-points): 12 s on 4 vCPUs (Intel Xeon).", "r²SCAN+SOC single point with band energies, 10 runs (6 atoms, 384 k-points): from 12 s (bands at 10 k-points) to 36 s (bands at 104 k-points) on 16 vCPUs, summing to 3.6 min.", "Gaussian-process model of a hybrid's correction to the bands, 5 runs: 2 s each on 4 vCPUs (AMD EPYC), summing to 10 s.", "HSE06+SOC single point with band energies, 4 runs (6 atoms, 32 k-points, light settings): from 33 s to 1.8 min (both of those: bands at 16 k-points) on 16 vCPUs, summing to 4.5 min.", "BoltzTraP2, band interpolation and Boltzmann transport (6 atoms, 18 bands, 732 irreducible k-points): 34 s on 4 vCPUs (AMD EPYC).", "BoltzTraP2, band interpolation and search for valleys (6 atoms, 18 bands, 732 irreducible k-points): 24 s on 4 vCPUs (AMD EPYC).", "Together these used 2.3 vCPU-hours."]}}